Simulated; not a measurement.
{"formula": "I", "space_group": "Cmce", "property": "the gap and the moments in a hybrid functional", "method": {"name": "a hybrid functional, starting from the crystal as relaxed in r²SCAN+rVV10", "program": "dft", "settings": {"hybrid": "r2SCAN0"}, "run_in": "r²SCAN0", "as_run": ["The DFT code calculated the crystal as relaxed in r²SCAN+rVV10, with no atom moved, in r²SCAN0, which has 25% exact exchange at every range, with the rest of exchange and correlation from r²SCAN."], "in_general": "Bands and any moments are made self-consistent in the hybrid from the ground state's magnetic order, with atoms held and without spin–orbit coupling. The less a crystal screens, the more exact exchange it needs. In our tests against 125 nonmagnetic solids' measured gaps, HSE06 was mostly nearer where PBE0 gave under 5 eV, which averaged 0.5 too wide. PBE0 was nearer above. Beyond 6.5 eV both fell short. The DFT code gives the levels and the moments, and our own scripts find the band edges among them.", "caveats": ["Spin–orbit coupling, which is left out, may narrow this gap. In our tests on 207 iodides, pooled over methods from PBE and r²SCAN to hybrids and G₀W₀, it took 0.2 eV off the gap in the median, and up to 0.5."]}, "notes": ["The DFT code calculated the crystal as relaxed in r²SCAN+rVV10, with no atom moved, in r²SCAN0, which has 25% exact exchange at every range, with the rest of exchange and correlation from r²SCAN."], "structure": {"cell": {"a": 7.337, "b": 4.545, "c": 9.757}, "sites": [["I", "8f", 0, 0.1622, 0.1207]], "relaxed_in": "r²SCAN+rVV10", "starting_structure": "a measured one from the Crystallography Open Database"}, "values": {"band_gap_by_r²SCAN0_in_eV": 2.42}, "notes_on_the_results": {"notes": ["Band gap (r²SCAN0): 2.42 eV, indirect, from the zone-boundary point k = (0.5, 0.5, 0.5) to a point near k = (1, 0.11, 0). The least direct gap is 2.80 eV, at Γ. Spin–orbit coupling, which is left out, may narrow this gap. In our tests on 207 iodides, pooled over methods from PBE and r²SCAN to hybrids and G₀W₀, it took 0.2 eV off the gap in the median, and up to 0.5. r²SCAN+rVV10's own gap is 1.14 eV, from Γ to a point near k = (1, 0.11, 0), and its least direct gap is 1.33 eV. Here k is in the reciprocal axes of the conventional cell."]}, "run_times": {"this_calculation": ["r²SCAN0 single point with band energies (4 atoms, 147 k-points, bands at 8 k-points): 1.8 min on 16 vCPUs (Intel Xeon)."]}}